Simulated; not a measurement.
{"material": "amorphous SiO₂/largely crystalline HfO₂ with an oxide layer of Mg, at 3.6×10¹⁴ cations/cm²", "family": "thinner and thicker dipole layers between amorphous silica and largely crystalline hafnia", "design": {"dopant": "Mg", "codopant": null, "share": 50, "cations": 4}, "added_cations_1e14_per_cm2": {"Mg": 3.63}, "method": "Learned potentials made this structure. NEP89 quenched the two films, and PET-MAD relaxed them, and then, with every mass set to 25 u, melted the middle of the stack at 5000 K, held it at 3200 K for 4.5 ps, cooled it to 1400 K in 9 ps and then to 100 K, and relaxed it. r²SCAN at 500 eV (PAW, Γ point, dipole correction) then relaxed it for up to 12 steps, towards 0.12 eV/Å. Atoms tagged 0 stayed where the potentials put them, and those tagged 2 moved as one body. The undoped stacks' and crystalline oxides' values were calculated beforehand in the DFT code, with the same PAW files. A threshold shift is the vacuum step of a blank, which is the same stack with a layer of HfO₂, less this stack's. The blank's layer has as many cations as this one. What HSE06 adds to the blank is taken from a blank with eight. No cell was tested for whether bonds still join the silica to the hafnia.", "check_against_measurements": "At this dose the method failed its check. With La, Al and Y, mean shifts from the blank were 0.165 V off, where predicting no shift gives 0.166, though the three came out in the measured order. From the stack with no layer, which wasn't the check's zero, they were 0.05 V off. The measured values were interpolated or scaled from other doses, and the other elements and quantities are unchecked at this one. Measured with Mg alone, in other stacks: −0.2 V (Ritzenthaler et al., ICICDT 2015) and −0.5 V (Sato et al., VLSI Symposium 2008), both at unknown doses.", "limits": "There is no silicon channel, gate metal or fixed charge, and the layer was put at the interface by hand. The potentials have no explicit long-range electrostatics. PET-MAD's energies favour large dipoles more than r²SCAN's do, so it probably exaggerates differences between layers. The slab's free faces can set its gap. The melt's height is fixed by an assumed volume for each oxide, which the added thickness mostly repeats.", "note": "This is one small glass. Its step scatters from glass to glass by 0.6 to 1.2 V, depending on the layer, so only the mean of many is a prediction. A state's shares are as the DFT code divides it among the atoms, and another division would give other shares.", "zero_of_the_shifts": "The blank only adds HfO₂ to HfO₂, which should shift nothing, yet its vacuum step lies 0.21 ± 0.05 V from that of the stack with no layer, for an unknown cause. So the zero of these shifts is unsure by about that much, and those from the blank were mostly more negative than the measured ones.", "threshold_shift_of_all_cells_V": {"mean": -0.235, "standard_error": 0.078, "cells": 127, "mean_from_the_stack_with_no_layer": -0.021}, "r2SCAN": {"vacuum_step_hafnia_less_silica_eV": -1.821, "slab_gap_eV": 3.521, "highest_filled_state_shares": {"Si": 0.03, "O": 0.94, "Hf": 0.0, "Mg": 0.02}, "lowest_empty_state_shares": {"Si": 0.0, "O": 0.46, "Hf": 0.53, "Mg": 0.0}, "threshold_shift_V": 1.155, "largest_force_left_eV_per_angstrom": 0.514, "dopants": {"Mg": {"effective_coordination_number": 3.46, "oxygen_bond_angstrom": 1.972, "share_of_its_oxygens_on_Si": 0.33, "share_of_its_oxygens_on_Hf": 0.83}}, "Si_O_Si_bridges": 41, "oxygens_on_one_Si": 14, "O_O_bonds": 0}, "structure_from_the_learned_potentials": {"cell_angstrom": [10.5, 10.5, 27.0], "elements": "Si O Si O O O O O O Si O O Si O O O Si O O O Si O O O Si O O O O O Si O Si Si Si Si Si Si O O O O O Si Si O O O Si O O Si O Si Si O O Si O Si O O O O Si O O O O O Si O O O O Hf O O O O Hf O O Hf O Hf Hf O O O O O Hf O Hf O Hf O Hf Hf Hf O Hf O Hf O Hf O Hf O O Hf O O Hf O Hf O O O O O O Hf Hf Hf Hf O O O O Hf O O O O O O O O O Hf O O Mg Mg Mg O Mg O O O", "tags": "11010110011110111000000011111010111100011100100100101001100110111001000112222112122212121111211211121212221122211211221112111221122222221111221211111111", "positions_angstrom": [[1.297, 1.836, 11.009], [10.494, 0.921, 10.801], [9.562, 9.841, 6.415], [1.254, 6.691, 11.58], [8.583, 8.67, 5.807], [2.428, 0.732, 11.358], [4.25, 2.453, 10.993], [3.155, 3.699, 7.97], [9.185, 4.072, 5.71], [4.715, 6.009, 10.931], [4.211, 0.11, 9.72], [3.96, 7.093, 11.872], [6.474, 7.845, 9.433], [2.905, 9.26, 7.703], [4.997, 8.356, 8.999], [6.486, 3.37, 10.213], [3.63, 9.202, 9.151], [1.441, 1.63, 7.406], [7.373, 2.01, 5.89], [2.531, 6.176, 7.42], [7.741, 3.559, 6.341], [5.068, 5.57, 7.7], [2.299, 7.861, 5.48], [6.284, 1.317, 8.161], [4.026, 0.847, 11.148], [1.448, 2.81, 9.726], [9.441, 7.75, 12.257], [5.121, 4.791, 11.916], [8.98, 2.099, 12.502], [8.574, 0.166, 7.432], [8.086, 8.583, 11.985], [7.752, 3.458, 7.997], [8.1, 9.996, 15.748], [7.154, 2.392, 9.102], [5.524, 3.271, 11.531], [8.971, 1.002, 11.331], [7.122, 0.737, 6.905], [2.515, 6.272, 5.803], [0.587, 4.054, 7.426], [4.922, 0.392, 12.396], [8.829, 8.566, 15.604], [3.609, 5.541, 9.83], [2.121, 0.061, 5.502], [1.067, 1.28, 5.837], [10.342, 6.372, 12.362], [4.037, 5.784, 5.326], [10.129, 0.573, 5.503], [2.607, 8.548, 10.228], [3.575, 5.255, 8.254], [0.416, 9.106, 6.927], [6.263, 2.685, 12.841], [7.108, 8.424, 6.506], [0.279, 5.997, 13.94], [5.492, 5.781, 6.14], [1.964, 9.177, 6.377], [7.429, 8.568, 10.499], [4.337, 9.622, 14.614], [1.657, 3.068, 8.142], [7.347, 8.009, 8.066], [1.796, 2.039, 13.773], [9.49, 5.186, 11.751], [6.373, 9.893, 6.347], [6.093, 6.45, 10.196], [9.484, 3.287, 16.997], [2.455, 7.772, 11.661], [0.985, 2.749, 5.128], [1.237, 5.369, 5.254], [8.114, 1.468, 10.027], [6.233, 7.219, 5.874], [6.572, 4.59, 5.814], [0.334, 4.105, 5.825], [6.859, 10.181, 14.739], [2.215, 8.687, 12.957], [2.233, 8.364, 20.052], [0.47, 3.431, 21.867], [3.982, 7.251, 20.338], [5.727, 5.844, 19.853], [5.952, 6.324, 15.321], [5.858, 2.993, 15.338], [7.486, 0.624, 21.804], [5.561, 10.05, 17.856], [3.978, 3.435, 21.865], [0.476, 0.622, 21.809], [3.975, 2.0, 20.34], [1.403, 2.771, 12.374], [0.482, 7.248, 20.345], [8.754, 4.739, 18.037], [7.473, 3.434, 21.863], [7.42, 2.097, 18.249], [0.604, 7.524, 18.269], [1.95, 8.416, 16.033], [2.088, 0.493, 16.454], [9.224, 4.584, 21.44], [0.984, 0.636, 13.89], [5.672, 6.379, 17.412], [2.22, 0.587, 19.855], [9.307, 8.084, 17.51], [4.49, 4.669, 17.308], [2.332, 9.719, 14.621], [2.223, 4.583, 21.44], [1.867, 9.301, 17.775], [5.725, 3.115, 20.045], [5.826, 8.268, 14.636], [3.974, 5.875, 21.806], [0.471, 1.997, 20.338], [3.988, 8.683, 21.867], [9.244, 1.221, 17.69], [0.976, 2.892, 14.936], [5.726, 4.585, 21.434], [7.481, 8.684, 21.865], [5.732, 8.367, 20.043], [10.5, 4.744, 15.395], [0.588, 1.917, 18.276], [9.224, 5.844, 19.859], [2.09, 2.395, 17.096], [3.802, 2.278, 18.157], [9.234, 9.836, 21.436], [9.235, 8.365, 20.051], [10.341, 9.889, 17.708], [6.945, 8.096, 13.037], [5.812, 8.408, 16.709], [0.486, 8.68, 21.872], [6.984, 4.625, 17.241], [5.597, 2.942, 17.301], [5.324, 1.241, 14.25], [7.477, 2.0, 20.334], [5.734, 9.833, 21.435], [7.618, 7.058, 18.244], [3.967, 7.03, 18.25], [5.729, 0.591, 19.853], [7.472, 5.876, 21.812], [7.481, 7.25, 20.339], [3.978, 0.624, 21.808], [2.223, 3.112, 20.055], [9.23, 0.59, 19.848], [2.218, 5.839, 19.857], [3.759, 9.679, 18.253], [7.803, 10.009, 17.412], [1.58, 4.398, 16.854], [8.487, 10.16, 12.092], [0.476, 5.872, 21.817], [2.233, 9.833, 21.44], [9.0, 0.851, 15.677], [9.224, 3.118, 20.046], [9.681, 1.948, 14.267], [6.942, 4.586, 15.1], [2.741, 5.544, 17.9], [8.778, 4.023, 14.493], [8.406, 3.89, 12.507], [3.335, 1.826, 14.253], [9.56, 5.999, 16.762], [5.359, 0.948, 16.53]]}, "structure_after_r2SCAN": {"cell_angstrom": [10.5, 10.5, 27.0], "elements": "Si O Si O O O O O O Si O O Si O O O Si O O O Si O O O Si O O O O O Si O Si Si Si Si Si Si O O O O O Si Si O O O Si O O Si O Si Si O O Si O Si O O O O Si O O O O O Si O O O O Hf O O O O Hf O O Hf O Hf Hf O O O O O Hf O Hf O Hf O Hf Hf Hf O Hf O Hf O Hf O Hf O O Hf O O Hf O Hf O O O O O O Hf Hf Hf Hf O O O O Hf O O O O O O O O O Hf O O Mg Mg Mg O Mg O O O", "tags": "11010110011110111000000011111010111100011100100100101001100110111001000112222112122212121111211211121212221122211211221112111221122222221111221211111111", "positions_angstrom": [[0.997, 2.053, 10.977], [10.181, 1.161, 10.883], [9.562, 9.841, 6.415], [1.028, 7.215, 11.474], [8.583, 8.67, 5.807], [2.111, 0.95, 11.316], [3.976, 2.692, 11.018], [3.155, 3.699, 7.97], [9.185, 4.072, 5.71], [4.687, 6.171, 10.92], [3.972, 0.438, 9.635], [3.832, 7.16, 11.879], [6.482, 8.107, 9.437], [2.905, 9.26, 7.703], [5.066, 8.733, 9.001], [6.259, 3.444, 10.13], [3.631, 9.441, 9.118], [1.441, 1.63, 7.406], [7.373, 2.01, 5.89], [2.531, 6.176, 7.42], [7.741, 3.559, 6.341], [5.068, 5.57, 7.7], [2.299, 7.861, 5.48], [6.284, 1.317, 8.161], [3.699, 1.073, 11.107], [1.286, 2.93, 9.673], [9.195, 8.356, 12.328], [5.229, 4.974, 11.914], [8.596, 2.756, 12.255], [8.574, 0.166, 7.432], [7.786, 9.091, 12.035], [7.752, 3.458, 7.997], [7.378, 10.591, 15.434], [7.022, 2.466, 9.062], [5.348, 3.38, 11.488], [8.68, 1.402, 11.399], [7.122, 0.737, 6.905], [2.515, 6.272, 5.803], [0.587, 4.054, 7.426], [4.439, 0.532, 12.414], [8.201, 9.224, 15.293], [3.637, 5.578, 9.834], [2.121, 0.061, 5.502], [1.067, 1.28, 5.837], [10.054, 6.975, 12.147], [4.037, 5.784, 5.326], [10.129, 0.573, 5.503], [2.698, 8.769, 10.247], [3.575, 5.255, 8.254], [0.416, 9.106, 6.927], [5.904, 2.721, 12.824], [7.108, 8.424, 6.506], [-0.118, 6.447, 13.677], [5.492, 5.781, 6.14], [1.964, 9.177, 6.377], [7.339, 8.964, 10.484], [3.62, 10.431, 14.738], [1.657, 3.068, 8.142], [7.347, 8.009, 8.066], [1.054, 2.497, 13.664], [9.203, 5.971, 11.28], [6.373, 9.893, 6.347], [6.031, 6.742, 10.231], [8.684, 3.964, 16.523], [2.412, 8.012, 11.641], [0.985, 2.749, 5.128], [1.237, 5.369, 5.254], [7.924, 1.563, 10.0], [6.233, 7.219, 5.874], [6.572, 4.59, 5.814], [0.334, 4.105, 5.825], [6.109, 10.73, 14.48], [2.36, 8.881, 12.992], [1.458, 9.076, 19.685], [-0.306, 4.142, 21.5], [3.206, 7.962, 19.971], [4.952, 6.556, 19.486], [5.046, 6.994, 14.89], [5.075, 3.716, 15.037], [6.711, 1.336, 21.436], [4.817, 10.613, 17.525], [3.202, 4.146, 21.498], [-0.299, 1.333, 21.442], [3.2, 2.711, 19.973], [0.98, 3.153, 12.186], [-0.294, 7.959, 19.978], [7.949, 5.341, 17.678], [6.698, 4.145, 21.496], [6.746, 2.891, 17.904], [-0.162, 8.142, 17.955], [1.254, 8.863, 15.858], [1.32, 0.992, 16.21], [8.449, 5.295, 21.073], [0.515, 0.968, 13.592], [4.897, 7.075, 16.998], [1.445, 1.299, 19.488], [8.559, 8.722, 17.199], [3.721, 5.377, 16.98], [1.712, 10.135, 14.459], [1.448, 5.294, 21.073], [1.133, 9.88, 17.524], [4.95, 3.827, 19.678], [4.967, 8.914, 14.165], [3.199, 6.586, 21.439], [-0.304, 2.709, 19.971], [3.213, 9.394, 21.5], [8.529, 1.845, 17.35], [0.027, 3.321, 14.671], [4.951, 5.296, 21.067], [6.706, 9.395, 21.498], [4.957, 9.079, 19.676], [9.826, 5.357, 15.167], [-0.169, 2.642, 17.883], [8.449, 6.555, 19.492], [1.388, 2.939, 16.67], [3.042, 2.971, 17.787], [8.459, 10.547, 21.069], [8.46, 9.077, 19.684], [9.62, 10.531, 17.442], [6.524, 8.591, 12.942], [5.078, 9.034, 16.28], [-0.289, 9.392, 21.505], [6.213, 5.37, 16.848], [4.871, 3.688, 16.984], [4.593, 1.789, 14.223], [6.702, 2.711, 19.967], [4.959, 10.544, 21.068], [6.825, 7.763, 17.888], [3.196, 7.744, 17.889], [4.954, 1.302, 19.486], [6.697, 6.588, 21.445], [6.706, 7.962, 19.972], [3.203, 1.336, 21.441], [1.448, 3.823, 19.688], [8.455, 1.302, 19.481], [1.443, 6.551, 19.49], [3.023, 10.39, 17.985], [7.08, 10.61, 17.105], [0.885, 4.988, 16.466], [8.085, 10.676, 12.259], [-0.3, 6.584, 21.45], [1.458, 10.544, 21.073], [8.215, 1.482, 15.365], [8.448, 3.829, 19.679], [8.491, 2.93, 14.17], [6.035, 5.31, 14.437], [1.988, 6.217, 17.527], [7.997, 4.866, 14.023], [8.218, 4.626, 12.019], [2.572, 2.548, 14.329], [8.835, 6.623, 16.471], [4.787, 1.664, 16.343]]}, "run_times": ["melt and quench of 2 cells with the learned potential PET-MAD, 64 runs (152 atoms): 2,771 to 5,399 s each on 4 vCPUs (AMD EPYC, Intel Xeon).", "r²SCAN relaxation, 128 runs (152 atoms): 72 to 537 s each on 16 vCPUs (AMD EPYC, Intel Xeon).", "HSE06 single point, 4 runs (152 atoms): 340 to 747 s each on 16 vCPUs (AMD EPYC, Intel Xeon)."]}